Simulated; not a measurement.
{"property": "adsorption energy", "adsorbate": "SiCl4", "adsorbate_name": "silicon tetrachloride", "adsorbate_formula": "Cl4Si", "surface": "bare monoclinic WO₃(001)", "series": ["Adsorption of the chlorosilanes on bare monoclinic WO₃(001), changing the number of Cl", "Adsorption of the compounds MCl4 on bare monoclinic WO₃(001), changing the central atom M", "Adsorption of SiCl4 on bare oxides, changing the oxide"], "definition": "The energy of the slab with one adsorbate, less those of the relaxed clean slab and the free adsorbate, so that a negative one means binding. It has no zero-point, thermal or spin–orbit term.", "method": "Plane-wave PAW DFT, with a dipole correction and Gaussian smearing of 0.01 eV, extrapolated to none. r²SCAN+rVV10 relaxed the slabs at a cutoff of 570 eV with a shifted 2×2 mesh. rev-vdW-DF2, RPBE-D3, HSE06-D3 and ωB97M-V are self-consistent single points on those structures, at 510 eV (570 for ωB97M-V). D3 is the dftd3 library's, with zero damping for RPBE and Becke–Johnson damping for HSE06. The free adsorbate is in a box, at Γ. The DFT code's cutoffs are the middle of a smooth edge, and its single points have its search for lower electronic states. The slab's runs have no spin, and that with the adsorbate was tested for a magnetic state.", "slab": "The slab was cut from the bulk crystal, with 4 layers of octahedra, of which the lowest 2 are held. Half of the outer W keep their upright O. Its back is bare and relaxed. Its cell has 96 O and 32 W, and one adsorbate on one side, which is 0.92 per nm².", "search": "The learned potential PET-MAD with D3 and another learned potential proposed poses from 208 starts and 48 further moves. DFT took a few steps in 10 trials, and went on to relax 4. The search was for the whole molecule, and didn't look for its reactions, whose products may lie much lower. Starts were put in contact, so a barrier may lie between the gas and a structure here.", "known_errors": "Against 25 measured energies of small molecules on bare MgO, TiO₂ and ZnO, r²SCAN+rVV10 passed our check. It missed them by 0.12 eV on average (20% of their mean), always binding too strongly, and changes between like cases by 0.08 eV (23%). The other methods' errors in the energies were 9% in rev-vdW-DF2, 17% in RPBE-D3, 24% in HSE06-D3 and 19% in ωB97M-V. None of those adsorbates had Cl or Si, so this case counts as unchecked. In 76 adsorptions of molecules on silicon and, less often, its oxide and nitride, mostly weak ones, the mean differences from our values corrected to CCSD(T) were 8% (0.05 eV) for r²SCAN+rVV10, 10% for rev-vdW-DF2, 12% for ωB97M-V, 15% for RPBE-D3 and 17% for HSE06-D3. In 70 random cases, two searches that were at least as thorough as this one differed by over 0.05 eV in five (by up to 1.2 eV, or about 50%), and in a sixth only one of them found a minimum with the molecule whole. So a lower structure is missed in a few per cent or more. In 25 cases, 1.3 to 2 times the area moved the energy by 0.02 eV on average (1%), and 0.19 at most. In 27 cases on nine crystalline faces, a slab half as thick again moved it by 0.01 eV on average (1%) and 0.08 at most, but on rutile TiO₂(110) the thickness moved it by up to 0.3 eV (12%).", "notes": ["The crystal's relaxed lattice is up to 2.5% from the measured one (Acta Cryst. B 25, 1420), and the slab's W planes lie 3 to 4% further apart than in that relaxed crystal."], "adsorption_energy_eV": {"r²SCAN+rVV10": -0.55, "rev-vdW-DF2": -0.41, "RPBE-D3": -0.44, "HSE06-D3": -0.67, "ωB97M-V": -0.57}, "agreement": "The 5 functionals agree on the sign. They span 0.26 eV, or 47% of r²SCAN+rVV10's value.", "log10_of_the_desorption_rate_per_s": {"about": "Only an estimate, which takes the binding energy for the barrier. Its prefactor of 1e16 per second is assumed, and could be off by two or three powers of ten. Each 0.1 eV of error in the energy is about another, and r²SCAN+rVV10 mostly binds too strongly, so the true rate is probably higher, and may lie outside the range. A reaction may come first.", "150 °C": {"r²SCAN+rVV10": 9, "range_over_the_functionals": [8, 11]}, "300 °C": {"r²SCAN+rVV10": 11, "range_over_the_functionals": [10, 12]}}, "in_r²SCAN+rVV10": {"geometry": {"about": "A bond here is a distance within 0.4 Å of the sum of two covalent radii, or 0.3 Å with H, and a partial one within about 0.7 Å.", "binding": "Its Cl is near enough to the surface's W for a long or partial bond.", "bonds_to_the_surface": {"adsorbate Cl (which had bonds to 1 Si) to surface W (which had bonds to 5 O)": {"ang": [3.09], "bond_index_ICOBI": [0.1]}}, "height_of_its_lowest_Cl_over_the_outermost_O_ang": 0.66, "its_most_changed_bonds_free_and_adsorbed_ang": {"Si–Cl": [[2.022, 2.047], [2.022, 2.013], [2.022, 2.013], [2.022, 2.016]]}, "largest_move_in_the_slab_but_for_H_ang": {"O": 0.16}, "shortest_distance_to_its_periodic_images_ang": 7.42}, "parts_of_the_energy_eV": {"straining_the_slab": 0.04, "straining_the_adsorbate": 0.02, "joining_the_two_in_those_shapes": -0.61}, "rVV10's_term_within_the_whole_eV": -0.39, "bader_charges_e": {"net_on_the_adsorbate's_atoms": 0.05, "at_its_closest_bonds_before_and_after": {"adsorbate Cl (which had bonds to 1 Si)": [-0.76, -0.74], "surface W (which had bonds to 5 O)": [3.13, 3.12]}}, "dipole_of_the_free_adsorbate_debye": 0.0, "shift_of_the_vacuum_level_on_adsorption_eV": -0.37, "vibrations": {"about": "Harmonic and unscaled. The slab is fixed. Modes against the surface are rough, and those under 100 cm⁻¹ aren't listed.", "free_per_cm": [614, 611, 611, 416, 218, 218, 218, 145, 145], "adsorbed_per_cm": [623, 622, 578, 416, 224, 221, 215, 156, 151], "change_of_zero_point_energy_on_adsorption_eV": 0.02}, "structure": {"about": "In Å, from the slab's nearest atom, with z along the outward normal.", "cell_ang": [[10.416, 0.0, 0.0], [-0.042, 10.416, 0.0], [0.0, 0.0, 37.0]], "adsorbate": ["Si -2.85 3.46 1.98", "Cl -2.67 5.44 1.64", "Cl -2.20 3.03 3.84", "Cl -4.74 2.80 1.74", "Cl -1.66 2.44 0.67"], "nearest_atoms_of_the_slab": ["O 0.00 0.00 0.00", "W -2.36 2.71 -2.33", "O -1.17 1.25 -2.16", "O -5.34 5.32 -0.03", "O 0.32 4.94 0.03", "O -3.71 1.50 -1.69", "O -0.91 3.86 -2.19", "O -3.49 4.08 -1.70", "O -4.89 -0.28 0.03", "O -3.75 6.76 -1.72", "O -1.17 6.46 -1.73", "W 0.29 0.10 -1.66"]}}, "orbital_levels_from_the_vacuum_eV": {"about": "A thin slab's edges differ from a thick crystal's, and may be those of either face. An empty level within 1.2 eV of the vacuum is left out.", "r²SCAN+rVV10": {"clean_slab_over_the_whole_zone": {"highest_filled": -8.24, "lowest_empty": -6.9}, "free_adsorbate": {"highest_filled": -8.47, "lowest_empty": -1.39}, "clean_slab_on_the_mesh": {"highest_filled": -8.37, "lowest_empty": -6.31}, "with_the_adsorbate_on_the_mesh": {"highest_filled": -7.99, "lowest_empty": -5.95, "shares_of_those_on_the_adsorbate": [0.0, 0.0]}}, "HSE06": {"clean_slab_over_the_whole_zone": {"highest_filled": -8.99, "lowest_empty": -6.78}, "free_adsorbate": {"highest_filled": -9.15, "lowest_empty": -1.26}, "clean_slab_on_the_mesh": {"highest_filled": -9.12, "lowest_empty": -6.17}, "with_the_adsorbate_on_the_mesh": {"highest_filled": -8.76, "lowest_empty": -5.82, "shares_of_those_on_the_adsorbate": [0.0, 0.0]}}}, "runs_below": "They are those on the slab with its adsorbate, and any that ran out of memory. The references' had like inputs, and are left out with their warnings. The first steps were stopped after six on purpose, which the DFT code can call a failure.", "run_times": ["relaxations with a learned potential, and not DFT (133 atoms): 30 s on one shared H100.", "search for poses with the learned potential PET-MAD-S 1.6.0 and D3 (133 atoms): 952 s on 16 vCPUs (Intel Xeon).", "r²SCAN+rVV10 first steps from several poses in the DFT code, 3 runs (133 atoms): 363 to 911 s each on 8 vCPUs (AMD EPYC).", "r²SCAN+rVV10 relaxation, 4 runs (133 atoms): 227 to 553 s each on 8 vCPUs (AMD EPYC).", "r²SCAN+rVV10 forces at displaced structures, for vibrations, in the DFT code (133 atoms): 3,517 s on 8 vCPUs (Intel Xeon).", "r²SCAN+rVV10 single point, 2 runs (133 atoms): 372 to 1,188 s each on 16 vCPUs (AMD EPYC, Intel Xeon).", "rev-vdW-DF2 and RPBE single points (133 atoms): 134 s on 8 vCPUs (Intel Xeon).", "HSE06 single point (133 atoms): 1,459 s on 16 vCPUs (Intel Xeon).", "run in the DFT code that needed more memory: 1,582 s on 16 vCPUs (AMD EPYC).", "ωB97M-V single point (133 atoms): 2,010 s on 32 vCPUs (AMD EPYC)."]}